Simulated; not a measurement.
{"material": "amorphous TiO₂", "defect": "Co in place of Ti", "method": "These results are calculated by density functional theory, in the hybrid HSE06 unless a key names another functional. The film is modelled by 6 periodic cells, with no surface, which were chosen from 8 for a low energy and a wide gap. First the learned potential PET-MAD-S 1.6 quenched them from the melt at about 50 K/ps, with springs to keep hot anions from pairing. r²SCAN then aged each by keeping whichever of over 100 local disturbances lowered it, and r²SCAN+rVV10 relaxed it to zero stress. Plain r²SCAN then relaxed its atoms once more. Each site is a random Ti atom of a cell. The film only relaxes about the defect, and isn't melted or annealed with it, so an impurity that was there during growth may be bonded otherwise. Our plane-wave PAW DFT code relaxed each charge at fixed volume and spin, first in r²SCAN (500 eV) from distorted starts and from the neighbouring charges' structures, and then in HSE06 (450 eV) from the best of those, at Γ. Spin–orbit coupling and zero-point motion are left out. Charged cells have Kumagai and Oba's correction, and vertical levels that of Gake et al., both in our own code, with the film's dielectric constants from perturbation theory in r²SCAN, at Γ in one to three of its cells.", "known_error": "In our tests, mostly on vacancies, H and main-group guests in oxides and nitrides, a site's thermodynamic level in HSE06 moved by 0.05 eV in VASP at the same structures (root mean square), by 0.2 in a cell four times as large, and by 0.2 with 60% more starts, which moved a mean of six sites by 0.1. Most hardly moved, and a few by 1 eV or more. Those starts moved HSE06's vertical levels by 0.4 eV, and formation energies in both HSE06 and r²SCAN by 0.2, apart from two sites in Si₃N₄. Where we compared them, HSE06's gaps of such cells lay from about 1.5 eV under measured ones (SiO₂ and AlN) to about 1 over (Nb₂O₅), so whether a level near an edge is in a real film's gap isn't settled.", "check_against_measurements": "In HSE06, eleven vertical levels in amorphous oxides were 0.9 eV from measured absorption, photoemission and detrapping energies (root mean square), which misses our bar of 0.6, though an absorption also has the attraction that these leave out. The error in a change was 1.2 eV, against 2.1 for predicting none. HSE06's thermodynamic levels in two silicate glasses failed against redox potentials in melts: under 80% of pairs were in order, and changes were worse than predicting none. A melt compensates each charge and these cells don't, and the errors follow the defect's charge, by about 1 eV for each unit.", "definitions": "A level is the Fermi level at which two relaxed charges are equal in energy, whatever barrier lies between them. A vertical level keeps the atoms of its first charge, and has no attraction between electron and hole. Each method's edges are its own highest filled and lowest empty levels of the same cell with nothing added. They can be tail states, and they and the film's own traps can lie on the miscoordinated atoms that a fast quench leaves. U is the level at which a charge gains an electron less that at which it loses one. It is given only at sites where every carrier is on or beside the defect, and the spin on the Co changes in both steps with no bond between anions made or broken, so its mean needn't be the difference of the mean levels. A carrier counts as spread if under about half of it lies in a sphere of 15 atoms' volume. So small a cell can't hold a shallow, hydrogen-like state. A state with no unpaired electron is spin-restricted. Each method has its own state of each charge, which is the lowest that it found, except that one with a spread carrier has to be 0.7 eV lower to count, and one with a carrier trapped elsewhere 0.5 eV. Charges that weren't tried can be lower, as the film itself can trap further carriers. A bond is any contact within 0.45 Å of the covalent radii's sum that no third atom bridges at over 80°. Formation energies have the Fermi level at the method's own valence edge, and exchange atoms with fcc Co and ω-Ti. They leave out what the glass itself gained, where undoing the defect shows a gain. If the Co held all the change, its formal valence would be the charge plus 4. An atom's spin or share is that in its Voronoi cell.", "charges_tried": ["+1", "0", "−1", "−2", "−3"], "site": "5 of 6", "place_angstrom": [2.81, 5.58, 6.51], "bonds_of_the_Ti_that_was_there_in_r2scan": "O at 1.87, O at 1.97, O at 2.01, O at 2.06, O at 2.08, O at 2.16, O at 2.22 Å", "the_host_cells_atoms_by_number_of_bonds_in_r2scan": {"O": {"2": 16, "3": 49, "4": 7}, "Ti": {"5": 12, "6": 21, "7": 3}}, "structure_before_relaxing_made_from_the_r2scan_host": {"lattice_angstrom": [[10.598, 0.088, -0.123], [0.089, 10.547, -0.091], [-0.128, -0.089, 11.126]], "positions_angstrom": {"O1": [3.13, 9.48, 5.54], "O2": [3.75, 8.34, 9.42], "O3": [0.63, 1.91, 8.08], "O4": [7.34, 2.26, 3.4], "O5": [7.53, 2.37, 9.15], "O6": [6.27, 10.16, 5.37], "O7": [8.81, 9.53, 0.02], "O8": [8.12, 7.13, 4.63], "O9": [8.92, 0.26, 5.01], "O10": [9.63, 1.46, 10.42], "O11": [5.44, 4.07, 9.72], "O12": [1.95, 5.38, 2.14], "O13": [6.67, 7.08, 6.96], "O14": [5.39, 8.2, 3.67], "O15": [3.64, 4.04, 0.66], "O16": [0.79, 0.66, 3.8], "O17": [9.02, 5.43, 6.49], "O18": [6.1, 1.52, 6.97], "O19": [10.34, 7.64, 5.94], "O20": [7.91, 5.31, 10.35], "O21": [2.17, 3.1, 3.22], "O22": [5.11, 6.12, 11.08], "O23": [2.23, 6.89, 5.01], "O24": [5.13, 3.42, 3.04], "O25": [3.52, 4.98, 4.67], "O26": [7.21, 5.79, 2.03], "O27": [8.35, 9.03, 6.47], "O28": [0.64, 10.0, 6.58], "O29": [6.01, 10.56, 2.42], "O30": [3.5, 0.93, 7.66], "O31": [9.66, 4.08, 8.82], "O32": [0.9, 4.98, 6.38], "O33": [2.56, 6.31, 10.87], "O34": [4.18, 6.16, 2.51], "O35": [1.37, 2.35, 0.89], "O36": [4.38, 1.67, 1.07], "O37": [5.25, 1.43, 9.38], "O38": [9.12, 7.21, 8.45], "O39": [0.69, 5.95, 9.11], "O40": [3.6, 5.98, 8.48], "O41": [7.16, 1.04, 0.64], "O42": [3.0, 0.09, 2.86], "O43": [9.89, 7.13, 0.0], "O44": [0.43, 8.78, 4.14], "O45": [6.05, 5.76, 4.3], "O46": [0.76, 10.27, 1.14], "O47": [2.78, 3.23, 9.5], "O48": [1.81, 7.35, 7.38], "O49": [5.58, 9.85, 10.35], "O50": [8.08, 4.43, 4.51], "O51": [7.53, 10.13, 8.44], "O52": [6.28, 7.63, 9.26], "O53": [3.29, 3.84, 7.0], "O54": [4.33, 6.8, 6.23], "O55": [10.52, 4.6, 0.42], "O56": [8.95, 1.49, 7.19], "O57": [2.75, 0.55, 10.2], "O58": [6.61, 8.27, 1.22], "O59": [4.0, 8.55, 0.94], "O60": [9.91, 2.73, 2.27], "O61": [2.97, 8.24, 3.13], "O62": [1.12, 8.0, 1.58], "O63": [0.93, 8.61, 9.83], "O64": [8.27, 8.79, 3.0], "O65": [1.73, 1.91, 5.9], "O66": [6.5, 4.29, 7.0], "O67": [9.08, 0.44, 2.24], "O68": [4.9, 9.3, 7.54], "O69": [9.97, 2.68, 5.0], "O70": [6.81, 3.5, 1.24], "O71": [4.1, 1.34, 4.84], "O72": [-0.13, 4.94, 3.57], "Ti73": [7.53, 0.26, 6.55], "Ti74": [-0.62, 4.42, 5.19], "Ti75": [0.62, 4.04, 2.14], "Ti76": [2.39, 1.54, 4.17], "Ti77": [2.83, 2.16, 11.14], "Ti78": [10.36, 1.41, 0.96], "Ti79": [6.63, 4.93, 0.08], "Ti80": [4.56, 0.14, 6.1], "Ti81": [7.0, 7.32, 3.13], "Ti82": [5.91, 1.85, 1.92], "Ti83": [4.88, 7.5, 7.9], "Ti84": [9.0, 1.65, 3.63], "Ti85": [9.2, 8.66, 4.8], "Ti86": [9.77, 5.48, 10.18], "Ti87": [9.52, 2.36, 8.8], "Ti88": [4.16, 10.36, 9.14], "Ti89": [2.43, 2.4, 7.66], "Ti90": [1.58, 8.54, 5.8], "Ti91": [3.72, 4.79, 10.17], "Ti92": [6.8, 0.66, 9.95], "Ti93": [6.84, 4.29, 3.14], "Ti94": [7.78, 9.87, 1.47], "Ti95": [1.46, 9.57, 2.8], "Ti96": [2.67, 6.98, 1.54], "Ti97": [10.57, 8.75, 0.02], "Ti98": [10.46, 6.39, 7.28], "Ti99": [7.19, 5.58, 5.88], "Ti100": [4.5, 9.42, 2.48], "Ti101": [0.01, 1.09, 6.36], "Ti102": [2.07, 7.3, 9.3], "Ti103": [7.72, 8.19, 8.07], "Ti104": [3.97, 6.92, 4.31], "Ti105": [6.11, 2.94, 8.19], "Ti106": [3.55, 4.41, 2.94], "Ti107": [5.35, 7.99, 10.91], "Co108": [2.81, 5.58, 6.51]}}, "gap_in_hse06_ev": 4.22, "gap_in_r2scan_ev": 2.98, "levels": [{"charges": "+1/0", "above_valence_edge_in_hse06_ev": 1.98, "below_conduction_edge_in_hse06_ev": 2.23, "above_valence_edge_in_r2scan_ev": 0.74}, {"charges": "0/−1", "above_valence_edge_in_hse06_ev": 1.46, "below_conduction_edge_in_hse06_ev": 2.76, "above_valence_edge_in_r2scan_ev": 1.13, "notes_on_hse06": ["Here neither charge is the lowest anywhere in the gap."]}, {"charges": "−1/−2", "above_valence_edge_in_hse06_ev": 1.72, "below_conduction_edge_in_hse06_ev": 2.5, "above_valence_edge_in_r2scan_ev": 1.62}, {"charges": "−2/−3", "above_valence_edge_in_hse06_ev": 3.76, "below_conduction_edge_in_hse06_ev": 0.45, "above_valence_edge_in_r2scan_ev": 3.16, "notes_on_hse06": ["Here a carrier lies mainly on the film's atoms beyond the defect's first neighbours at charge −3, in a trap that the film has anyway or that the defect made."]}, {"charges": "+1/−1", "above_valence_edge_in_hse06_ev": 1.72, "below_conduction_edge_in_hse06_ev": 2.5, "above_valence_edge_in_r2scan_ev": 0.94}, {"charges": "+1/−2", "above_valence_edge_in_hse06_ev": 1.72, "below_conduction_edge_in_hse06_ev": 2.5, "above_valence_edge_in_r2scan_ev": 1.16}], "vertical_levels": [{"from_charge": "+1", "to_charge": "0", "above_valence_edge_in_hse06_ev": 3.08, "below_conduction_edge_in_hse06_ev": 1.13}, {"from_charge": "0", "to_charge": "+1", "above_valence_edge_in_hse06_ev": -0.08, "below_conduction_edge_in_hse06_ev": 4.29, "notes_on_hse06": ["Here it lies within the valence band."]}, {"from_charge": "0", "to_charge": "−1", "above_valence_edge_in_hse06_ev": 2.94, "below_conduction_edge_in_hse06_ev": 1.28}, {"from_charge": "−1", "to_charge": "0", "above_valence_edge_in_hse06_ev": 0.48, "below_conduction_edge_in_hse06_ev": 3.74}, {"from_charge": "−1", "to_charge": "−2", "above_valence_edge_in_hse06_ev": 3.6, "below_conduction_edge_in_hse06_ev": 0.61}, {"from_charge": "−2", "to_charge": "−1", "above_valence_edge_in_hse06_ev": 0.85, "below_conduction_edge_in_hse06_ev": 3.37}], "u_by_charge_in_hse06_ev": {"−1": 0.26}, "states_in_hse06": [{"charge": "+1", "unpaired_electrons": 2, "carriers": "on or beside the defect", "lowest_of_the_charges_tried_at_fermi_levels": "below 1.72 eV", "formation_energy_in_r2scan_ev": 6.55, "correction_included_in_hse06_ev": -0.04, "bonds_of_the_added_Co": "O at 1.76, O at 1.82, O at 1.82, O at 1.84 Å", "new_bonds_between_anions": ["O19–O23 at 1.42 Å"], "atoms_with_most_spin": [{"atom": "Co108", "spin": 1.84}], "other_minima": [{"uncorrected_energy_over_this_in_hse06_ev": 0.99, "unpaired_electrons": 2, "carriers": "some trapped elsewhere in the film"}, {"uncorrected_energy_over_this_in_hse06_ev": 0.99, "unpaired_electrons": 4, "carriers": "some trapped elsewhere in the film"}, {"uncorrected_energy_over_this_in_hse06_ev": 1.54, "unpaired_electrons": 4}], "unpaired_electrons_tried_in_either_method": [0, 2, 4], "starts": {"HSE06": 7, "r²SCAN": 22}, "largest_force_ev_per_angstrom": 0.047, "relaxed_positions_of_atoms_that_moved_over_0.15_angstrom": {"O1": [3.07, 9.81, 5.57], "O2": [3.82, 8.5, 9.67], "O7": [8.89, 9.65, -0.03], "O8": [8.27, 7.09, 4.45], "O13": [6.54, 7.06, 6.85], "O14": [5.57, 8.15, 3.57], "O16": [0.79, 0.59, 3.94], "O17": [8.78, 5.33, 6.47], "O19": [10.88, 7.18, 6.28], "O23": [1.43, 6.76, 5.62], "O25": [3.27, 5.24, 4.46], "O27": [8.46, 8.9, 6.39], "O30": [3.63, 1.19, 7.7], "O31": [9.77, 4.26, 8.77], "O32": [0.56, 4.55, 6.5], "O33": [2.61, 6.43, 10.95], "O34": [4.23, 6.08, 2.37], "O38": [9.0, 7.04, 8.44], "O39": [0.75, 6.1, 9.15], "O40": [3.71, 6.13, 8.68], "O44": [0.37, 8.7, 4.32], "O46": [0.74, 10.32, 1.28], "O48": [2.46, 8.12, 7.68], "O50": [7.89, 4.33, 4.51], "O52": [6.17, 7.67, 9.12], "O53": [3.12, 3.93, 6.83], "O54": [4.18, 7.19, 6.03], "O57": [2.77, 0.69, 10.13], "O58": [6.79, 8.23, 1.1], "O59": [4.11, 8.53, 1.1], "O61": [3.02, 8.09, 3.39], "O62": [1.19, 8.09, 1.7], "O63": [0.93, 8.7, 9.97], "O66": [6.3, 4.26, 7.01], "O68": [4.78, 9.49, 7.6], "Ti74": [-0.89, 4.32, 5.16], "Ti80": [4.63, 0.36, 6.18], "Ti81": [7.14, 7.32, 3.0], "Ti83": [4.61, 7.64, 7.8], "Ti85": [9.17, 8.72, 4.64], "Ti86": [9.78, 5.57, 10.37], "Ti90": [1.77, 8.76, 6.09], "Ti91": [3.78, 4.95, 10.1], "Ti92": [6.94, 0.62, 9.91], "Ti95": [1.45, 9.55, 2.97], "Ti97": [10.61, 8.84, 0.14], "Ti98": [10.23, 5.83, 7.58], "Ti99": [6.99, 5.49, 5.93], "Ti102": [2.1, 7.45, 9.37], "Ti103": [7.66, 8.08, 7.95], "Ti104": [4.27, 6.82, 4.3], "Ti106": [3.51, 4.4, 2.63], "Co108": [2.19, 5.11, 5.91]}}, {"charge": "0", "unpaired_electrons": 5, "carriers": "on or beside the defect", "formation_energy_in_r2scan_ev": 7.3, "bonds_of_the_added_Co": "O at 1.78, O at 1.85, O at 1.86, O at 1.93 Å", "atoms_with_most_spin": [{"atom": "Co108", "spin": 3.15}, {"atom": "O54", "spin": 0.62, "from_the_added_atom_angstrom": 2.7, "bonds": "Ti at 1.91, Ti at 1.93 Å"}, {"atom": "O23", "spin": 0.51, "from_the_added_atom_angstrom": 1.9, "bonds": "Co at 1.93, Ti at 1.99, Ti at 2.02 Å"}, {"atom": "O53", "spin": 0.25, "from_the_added_atom_angstrom": 1.8, "bonds": "Co at 1.78, Ti at 1.78 Å"}], "other_minima": [{"uncorrected_energy_over_this_in_hse06_ev": 0.16, "unpaired_electrons": 3}, {"uncorrected_energy_over_this_in_hse06_ev": 0.32, "unpaired_electrons": 3}, {"uncorrected_energy_over_this_in_hse06_ev": 0.7, "unpaired_electrons": 1}], "unpaired_electrons_tried_in_either_method": [1, 3, 5], "starts": {"HSE06": 4, "r²SCAN": 24}, "largest_force_ev_per_angstrom": 0.019, "relaxed_positions_of_atoms_that_moved_over_0.15_angstrom": {"O1": [3.12, 9.7, 5.53], "O2": [3.82, 8.47, 9.63], "O13": [6.53, 7.09, 6.9], "O17": [8.82, 5.36, 6.46], "O19": [10.48, 7.62, 6.18], "O23": [2.4, 6.92, 5.34], "O25": [3.49, 4.96, 4.43], "O30": [3.58, 1.07, 7.7], "O32": [0.63, 4.9, 6.22], "O38": [8.94, 7.09, 8.47], "O39": [0.74, 6.13, 8.92], "O40": [3.71, 6.1, 8.7], "O48": [2.44, 8.07, 7.63], "O50": [7.88, 4.35, 4.54], "O54": [4.38, 6.94, 6.12], "O68": [4.84, 9.43, 7.59], "O72": [-0.29, 4.89, 3.48], "Ti74": [-0.85, 4.38, 5.09], "Ti80": [4.61, 0.3, 6.15], "Ti83": [4.67, 7.61, 7.9], "Ti90": [1.75, 8.7, 6.03], "Ti98": [10.24, 6.27, 7.27], "Ti99": [7.02, 5.54, 5.91], "Ti104": [4.05, 6.8, 4.24], "Ti106": [3.52, 4.34, 2.63], "Co108": [2.45, 5.1, 5.96]}}, {"charge": "−1", "unpaired_electrons": 2, "carriers": "on or beside the defect", "formation_energy_in_r2scan_ev": 8.43, "correction_included_in_hse06_ev": 0.08, "bonds_of_the_added_Co": "O at 1.79, O at 1.79, O at 1.80, O at 1.83 Å", "atoms_with_most_spin": [{"atom": "Co108", "spin": 1.84}], "other_minima": [{"uncorrected_energy_over_this_in_hse06_ev": 0.04, "unpaired_electrons": 4}, {"uncorrected_energy_over_this_in_hse06_ev": 0.18, "unpaired_electrons": 2}, {"uncorrected_energy_over_this_in_hse06_ev": 0.32, "unpaired_electrons": 0}], "unpaired_electrons_tried_in_either_method": [0, 2, 4], "starts": {"HSE06": 6, "r²SCAN": 25}, "largest_force_ev_per_angstrom": 0.019, "relaxed_positions_of_atoms_that_moved_over_0.15_angstrom": {"O2": [3.78, 8.45, 9.59], "O6": [6.19, 10.19, 5.52], "O17": [8.82, 5.36, 6.51], "O18": [6.37, 1.7, 6.96], "O19": [10.42, 7.58, 6.15], "O23": [2.16, 6.79, 5.1], "O25": [3.58, 4.97, 4.52], "O32": [0.6, 4.86, 6.32], "O38": [9.0, 7.12, 8.52], "O39": [0.73, 6.08, 8.99], "O40": [3.78, 6.08, 8.68], "O48": [2.25, 7.91, 7.56], "O50": [7.89, 4.35, 4.57], "O53": [3.02, 3.9, 6.89], "O54": [4.45, 7.05, 6.11], "O66": [6.31, 4.39, 7.04], "O72": [-0.27, 4.87, 3.55], "Ti74": [-0.85, 4.36, 5.15], "Ti80": [4.39, 0.1, 6.1], "Ti90": [1.62, 8.5, 5.97], "Ti91": [3.82, 4.93, 10.11], "Ti98": [10.25, 6.25, 7.31], "Ti99": [7.02, 5.59, 5.92], "Ti106": [3.55, 4.4, 2.64], "Co108": [2.33, 5.13, 5.79]}}, {"charge": "−2", "unpaired_electrons": 3, "carriers": "on or beside the defect", "lowest_of_the_charges_tried_at_fermi_levels": "above 1.72 eV and below 3.76 eV", "formation_energy_in_r2scan_ev": 10.04, "correction_included_in_hse06_ev": 0.18, "bonds_of_the_added_Co": "O at 1.94, O at 1.99, O at 2.05, O at 2.13, O at 2.20 Å", "atoms_with_most_spin": [{"atom": "Co108", "spin": 2.73}], "other_minima": [{"uncorrected_energy_over_this_in_hse06_ev": 0.19, "unpaired_electrons": 3}], "unpaired_electrons_tried_in_either_method": [1, 3], "starts": {"HSE06": 2, "r²SCAN": 18}, "largest_force_ev_per_angstrom": 0.044, "relaxed_positions_of_atoms_that_moved_over_0.15_angstrom": {"O1": [3.23, 9.02, 5.4], "O6": [6.24, 10.15, 5.55], "O9": [8.76, 0.21, 4.9], "O16": [0.87, 0.66, 3.99], "O18": [6.59, 1.86, 6.73], "O19": [10.28, 7.54, 5.83], "O23": [2.04, 6.9, 4.82], "O28": [0.76, 10.02, 6.43], "O30": [3.36, 0.46, 7.5], "O32": [0.64, 4.83, 6.42], "O34": [4.07, 6.26, 2.61], "O36": [4.42, 1.65, 0.9], "O37": [5.27, 1.3, 9.01], "O40": [3.73, 5.94, 8.55], "O44": [0.3, 8.81, 4.08], "O47": [2.69, 3.4, 9.58], "O48": [1.61, 7.46, 7.45], "O53": [4.03, 3.08, 7.43], "O56": [9.13, 1.34, 7.22], "O57": [2.79, 0.92, 9.8], "O61": [2.9, 8.34, 3.03], "O65": [1.88, 2.02, 6.04], "O66": [6.15, 4.52, 6.89], "O71": [4.04, 1.11, 4.92], "Ti77": [2.84, 2.34, 11.17], "Ti80": [4.37, -0.28, 6.03], "Ti88": [4.15, 10.22, 9.05], "Ti89": [2.59, 2.06, 8.05], "Ti90": [1.39, 8.32, 5.8], "Ti92": [6.8, 0.72, 9.8], "Ti101": [0.21, 1.16, 6.4], "Ti104": [3.75, 7.06, 4.47], "Ti105": [5.94, 2.91, 7.95], "Co108": [4.06, 4.87, 6.66]}}, {"charge": "−3", "unpaired_electrons": 4, "carriers": "some trapped elsewhere in the film", "lowest_of_the_charges_tried_at_fermi_levels": "above 3.76 eV", "formation_energy_in_r2scan_ev": 13.2, "correction_included_in_hse06_ev": 0.31, "bonds_of_the_added_Co": "O at 1.94, O at 1.99, O at 2.05, O at 2.12, O at 2.20 Å", "atoms_with_most_spin": [{"atom": "Co108", "spin": 2.73}, {"atom": "Ti93", "spin": 0.8, "from_the_added_atom_angstrom": 4.5, "bonds": "O at 1.93, O at 1.98, O at 2.03, O at 2.11, O at 2.12, O at 2.12 Å"}], "other_minima": [{"uncorrected_energy_over_this_in_hse06_ev": 0.2, "unpaired_electrons": 2}], "unpaired_electrons_tried_in_either_method": [0, 2, 4], "starts": {"HSE06": 2, "r²SCAN": 19}, "largest_force_ev_per_angstrom": 0.033, "relaxed_positions_of_atoms_that_moved_over_0.15_angstrom": {"O1": [3.25, 9.04, 5.39], "O6": [6.26, 10.17, 5.54], "O9": [8.79, 0.22, 4.91], "O16": [0.88, 0.65, 3.99], "O18": [6.6, 1.87, 6.74], "O23": [2.09, 6.89, 4.82], "O24": [5.02, 3.3, 2.95], "O28": [0.79, 10.02, 6.42], "O30": [3.38, 0.47, 7.48], "O32": [0.63, 4.84, 6.41], "O36": [4.43, 1.63, 0.84], "O37": [5.27, 1.33, 9.01], "O40": [3.73, 5.95, 8.55], "O47": [2.71, 3.4, 9.56], "O48": [1.63, 7.47, 7.45], "O50": [7.95, 4.34, 4.65], "O53": [4.03, 3.09, 7.42], "O56": [9.14, 1.34, 7.22], "O57": [2.78, 0.92, 9.77], "O65": [1.89, 2.02, 6.03], "O66": [6.14, 4.54, 6.92], "O71": [4.05, 1.12, 4.92], "Ti74": [-0.76, 4.37, 5.28], "Ti77": [2.86, 2.34, 11.15], "Ti80": [4.38, -0.26, 6.02], "Ti88": [4.16, 10.24, 9.04], "Ti89": [2.6, 2.07, 8.04], "Ti90": [1.43, 8.31, 5.79], "Ti92": [6.8, 0.74, 9.81], "Ti101": [0.22, 1.15, 6.38], "Ti104": [3.82, 7.05, 4.45], "Ti105": [5.95, 2.92, 7.95], "Co108": [4.06, 4.88, 6.66]}}]}